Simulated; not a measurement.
{"formula": "CsVO3", "space_group": "Pbcm", "property": "the paramagnet's gap, local moments and mass enhancement, from its d electrons' repulsion", "method": {"name": "DFT+DMFT, starting from the crystal as relaxed in r²SCAN", "program": "w2dynamics 1.1.5; Quantum ESPRESSO 7.5; TRIQS 4.0.2", "settings": {"double_counting": "following", "kelvin": 600, "anion_u": true}, "run_in": "r²SCAN+DMFT at 600 K", "by_quantity": ["band gap: r²SCAN+DMFT at 600 K, paramagnetic"], "in_general": "Dynamical mean-field theory solves open d shells' density–density repulsion by quantum Monte Carlo, without magnetic order, spin–orbit coupling or correlations between atoms. It starts from DFT, with a fixed U lowering anions' p levels. U is from linear response (±0.5 eV), and J 70% of the atom's. Gaps are mostly within 1 eV of measurement (Fe₂O₃'s is nearly doubled), γ within about threefold. Some Mott insulators stay metallic. Its bands are r²SCAN's, or PBEsol's if that loop fails, lets a d count run away or loses a high spin. In our tests its gaps on r²SCAN's and PBEsol's bands differed by up to about 0.8 eV, either way. On r²SCAN's its γ was lower in 9 of 10 metals, typically by 15%, and so further below measurement in 8. On r²SCAN's bands over a third of the high-spin oxides of Mn, Fe and Co didn't settle, and so got no values. On PBEsol's, the fluoride MnF₂'s gap is 2 to 4 eV too narrow. Quantum ESPRESSO gives the bands and U. TRIQS gives the orbitals and lattice sums, and w2dynamics the Monte Carlo, which TRIQS repeats. Our own scripts run the loop, fit the self-energy, and derive gaps, masses and γ.", "caveats": ["A broad band may give none, though it holds many states. The gap is found from a self-energy that is continued from imaginary frequencies, so gaps that differ by under about 0.4 eV may differ only by noise.", "Hund's coupling, the double counting and the use of a U on anions were chosen here to suit measured gaps, masses and heat capacities, perhaps including this crystal's."]}, "notes": ["DFT+DMFT of the paramagnet at 600 K, by w2dynamics and TRIQS on Quantum ESPRESSO's r²SCAN bands without spin (with a GGA's pseudopotentials). The p levels are lowered by a fixed U, from linear response in other compounds: 8 eV on O. The d shells have U from linear response in PBEsol and J at 70% of the free atom's: 5.3 and 0.64 eV for V."], "values": {"paramagnet's_state_by_DMFT_(insulator_semimetal_bad_metal_damped_metal_or_Fermi_liquid)": "insulator", "paramagnet's_gap_by_DMFT_in_eV": 4.3, "magnetic_ions'_share_of_the_states_at_the_poorer_edge_of_the_gap_by_DMFT_taken_as_0_if_there_is_no_gap_or_a_wide_band_sets_it_in_%": 0, "mass_enhancement_by_DMFT": null, "electronic_heat_capacity_coefficient_γ_by_DMFT_per_formula_unit_in_mJ/(mol_K²)": null, "paramagnet's_largest_lasting_local_moment_along_one_axis_by_DMFT_in_μB": 0.0, "largest_instantaneous_local_moment_along_one_axis_by_DMFT_in_μB": 1.47}, "structure": {"cell": {"a": 5.458, "b": 12.305, "c": 5.783}, "sites": [["Cs", "4d", 0.0859, 0.0977, 0.25], ["V", "4d", 0.4494, 0.8279, 0.25], ["O", "4c", 0.4588, 0.25, 0], ["O", "4d", 0.1514, 0.8471, 0.25], ["O", "4d", 0.4102, 0.4451, 0.25]], "relaxed_in": "r²SCAN", "starting_structure": "a measured one from the Crystallography Open Database"}, "notes_on_the_results": {"notes": ["The paramagnet is an insulator, with a gap of 4.3 eV, where the bands have a gap of 4.1 eV. In their nearest 0.5 eV, the main bodies of states are 3% V d on the filled side and 79% V d on the empty one.", "V's d shell holds 2.59 electrons with its share of the bonds (2.80 in the bands), and that number fluctuates by ±1.03. Electrons in each orbital, lowest level first (x lies along a, and z at right angles to a and b): e 0.43; e (dxz) 0.51; t₂ (dyz) 0.49; t₂ 0.56; t₂ 0.61.", "V's moment is 1.47 μB at any instant, as a root mean square along one axis, and 0.04 μB of that lasts rather than being screened. Its d states peak at about −5.4, −3.3, +3.0 and +5.2 eV from the middle of the gap. Peaks that lie over 1 eV away are rough, and may merge. A broad band may give none, though it holds many states. The gap is found from a self-energy that is continued from imaginary frequencies, so gaps that differ by under about 0.4 eV may differ only by noise."]}, "run_times": {"this_calculation": ["Quantum ESPRESSO, DFPT@PBEsol linear-response Hubbard U with its ground state (20 atoms, 1 perturbed atom, coarse k- and q-meshes): 13 min on 16 vCPUs (AMD EPYC)."]}}